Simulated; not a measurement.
{"series": "Capture at the levels of Na_Ga in wurtzite GaN", "what_changes": "the charge", "about": "These values are gathered from the members' own records, and the series may have further members that aren't given here. A pair of members is compared in the methods that have both. The methods disagree on it if two put it in opposite orders, each by more than any stated margin, and it's otherwise too close to tell if one is within that margin. Signs are counted likewise. A percentage is null where the mean size is within the margin. Agreement between methods doesn't show that they're right.", "quantities": [{"quantity": "the level above the valence band, in eV", "methods_and_checks": ["DFT, in supercells of 120 to 224 sites, with the screened hybrid HSE06, r²SCAN with 1/ε∞ of exact exchange (DD-r²SCAN), the middle-range hybrid HISS and plain r²SCAN. Each has its own band edges and its own curves, along the line between the two charges' minima. A small v is a vacancy. HSE06's levels passed their lab check, missing 55 measured ones, mostly in Si, Ge and GaN, by 0.13 eV on average (10% of the gap), while HISS's and r²SCAN's failed it. HSE06's differences within a host missed by 0.14 eV, nearly their own mean size, its only three in oxides were about 0.4 eV too shallow, and no gate oxide or silicon nitride was checked."], "members": [{"member": "(+1/0)", "note": "Its own record has further notes.", "DD-r²SCAN": 0.72, "HISS": 0.82, "r²SCAN": 0.1}, {"member": "(0/-1)", "note": "Its own record has further notes.", "HSE06": 0.86, "DD-r²SCAN": 1.14, "HISS": 1.25, "r²SCAN": 0.47}, {"member": "(-1/-2)", "HSE06": 1.25, "DD-r²SCAN": 1.54, "HISS": 1.66, "r²SCAN": 0.84}]}, {"quantity": "the mean of the two charges' relaxation energies, in eV", "methods_and_checks": ["DFT, in supercells of 120 to 224 sites, with the screened hybrid HSE06, r²SCAN with 1/ε∞ of exact exchange (DD-r²SCAN), the middle-range hybrid HISS and plain r²SCAN. Each has its own band edges and its own curves, along the line between the two charges' minima. A small v is a vacancy. These missed their lab check: 20 in HSE06, mostly in GaN, were too large by 0.17 eV on average (53% of their mean), as an offset and not a factor, though changes within a host were good to 28%."], "members": [{"member": "(+1/0)", "note": "Its own record has further notes.", "HSE06": 0.42, "DD-r²SCAN": 0.52, "HISS": 0.7}, {"member": "(0/-1)", "note": "Its own record has further notes.", "DD-r²SCAN": 0.58, "HISS": 0.71, "r²SCAN": 0.25}, {"member": "(-1/-2)", "HSE06": 0.56, "DD-r²SCAN": 0.61, "HISS": 0.71, "r²SCAN": 0.32}]}, {"quantity": "the classical barrier to capturing an electron, in eV, where the level is in the gap and the curves give one under 2.5", "methods_and_checks": ["DFT, in supercells of 120 to 224 sites, with the screened hybrid HSE06, r²SCAN with 1/ε∞ of exact exchange (DD-r²SCAN), the middle-range hybrid HISS and plain r²SCAN. Each has its own band edges and its own curves, along the line between the two charges' minima. A small v is a vacancy. These missed their lab check: half of 16 in HSE06 were 0.12 to 2.3 eV where the measured activation energy is under 0.09, so a high one doesn't show that the real capture is slow."], "members": [{"member": "(+1/0)", "note": "Its own record has further notes. HSE06's is not found, as the level stops moving. HISS's rests on an extended curve. In HSE06 the carrier moves to other atoms on the way to the conduction band, and the curves follow it."}, {"member": "(0/-1)", "note": "Its own record has further notes. HSE06's is 1.4 to over 2.5, by where the extension begins. DD-r²SCAN's and HISS's rest on an extended curve. In HSE06 the range of the electron's barrier includes an extension from a point at which two orbitals seem to mix, which tends to be too high."}, {"member": "(-1/-2)"}]}, {"quantity": "the classical barrier to capturing a hole, in eV, where the level is in the gap and the curves give one under 2.5", "methods_and_checks": ["DFT, in supercells of 120 to 224 sites, with the screened hybrid HSE06, r²SCAN with 1/ε∞ of exact exchange (DD-r²SCAN), the middle-range hybrid HISS and plain r²SCAN. Each has its own band edges and its own curves, along the line between the two charges' minima. A small v is a vacancy. These missed their lab check: half of 16 in HSE06 were 0.12 to 2.3 eV where the measured activation energy is under 0.09, so a high one doesn't show that the real capture is slow."], "members": [{"member": "(+1/0)", "note": "Its own record has further notes. HSE06's and HISS's rest on an extended curve. In DD-r²SCAN the carrier moves to other atoms on the way to the valence band, and the curves follow it.", "HSE06": 0.0, "DD-r²SCAN": 0.05, "HISS": 0.01, "r²SCAN": 0.03}, {"member": "(0/-1)", "note": "Its own record has further notes. HSE06's, DD-r²SCAN's, HISS's and r²SCAN's rest on an extended curve.", "r²SCAN": 0.06}, {"member": "(-1/-2)", "note": "HSE06's, DD-r²SCAN's, HISS's and r²SCAN's rest on an extended curve."}]}]}